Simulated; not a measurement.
{"subject": "Diffusion of one Co adatom on Co(0001) with Ni in a quarter of its top layer", "series": ["Adatoms on Co(0001) with Ni in a quarter of its top layer, in which the adatom changes", "Co adatoms on Co(0001), with a solute in a quarter of its top layer, in which the solute changes"], "substrate": "The cell has Co₆₀Ni₄ and one adatom, in 10.06 × 10.06 Å at 60°, and is 22.0 Å high. It was cut from the hcp crystal (a = 2.516 Å in RPBE, and r²SCAN+rVV10's c/a of 1.626), with close-packed rows along x, and its lowest 32 atoms are held. The added element's arrangement is a chosen model, p(2×2), and wasn't compared with others, such as mixed, clustered or misfitted ones. In RPBE the slab's moments of over 0.3 μB are all parallel. The clean slab was relaxed in each semilocal method, also from one random shake, which found nothing lower by over 0.02 eV. No other reconstruction was tried, whatever the real face does.", "method": {"RPBE": "Plane-wave PAW in the DFT code, with a cutoff of 420 eV (the middle of a smooth one), 3 × 3 k-points centred on Γ, Gaussian smearing of 0.15 eV extrapolated to zero, and a dipole correction. Spin is collinear, with a free moment. Each site and saddle is converged to 0.03 eV/Å on DFT's own forces, and each saddle's DFT curvature along its path is negative or nearly zero, unless a doubt says otherwise. Forces had an SCF tolerance of 1e-6 eV an atom, which is looser than the default. Each energy had the default, and the program's search for lower electronic states. In a magnetic slab that search keeps the order of the slab's moments.", "r²SCAN+rVV10": "Converged in the same way at its own lattice constant (-2.1%), with a cutoff of 510 eV. Its points began at RPBE's, and it had no search of its own for other sites or paths.", "search": "The learned potential PET-OMat-S v1.0.0, corrected to this case's 13 RPBE points, proposed the structures. From 10 unlike places it found 3 sites and traced 1 path between sites, and 5 exchanges with one surface atom, of which DFT followed the lowest if it came within about 0.6 eV of the hops. Every energy here is DFT's, but which sites a saddle joins, and the stability of each point in other directions, rest on that corrected potential. An exchange that DFT didn't follow can still end far below the adatom's lowest site.", "left_out": "The energies have no zero-point or thermal part, and no spin–orbit coupling. The cell is neutral, and the surface has no defects but those named."}, "known_errors": ["No measurement on a strained, capped, alloyed or partly covered metal was compared. Against 87 measured barriers on flat faces, mostly of metals, r²SCAN+rVV10's median error is 26% (0.08 eV), more often too high than too low, which misses our mark of 20%. Between cases that share an adatom or a substrate and differ by over 0.1 eV, it has the right order in 169 of 186 pairs, with a mean error of 47% of the mean difference. The measurements have errors too, and those of different laboratories sometimes differ severalfold. On the 67 that all three have, the median errors are 25% in r²SCAN+rVV10, 26% in PBEsol and 19% in RPBE.", "Against 26 measured adsorption energies of metal atoms, nearly all on metals, r²SCAN+rVV10's median error is 26% (0.53 eV; always guessing the measured median gives 15%), and it binds too strongly in 21. That misses our mark of 10%.", "A harder search from other starts, begun on another potential, was made for 24 random cases of this sort. It changed none of 31 barriers by over 0.03 eV, and 2 more had a value in only one of the searches. Rearranged structures are only met by chance, and it met one over 0.1 eV below the usual search's lowest in 1 of those cases. In one its lowest site was 1.6 eV (20%) higher.", "In 15 random cases on flat metals, two more layers with a finer k-mesh and more vacuum changed barriers by a mean of 0.01 eV (2% of their mean size) and at most 0.03 eV, and adsorption energies by a mean of 0.04 eV (1% or less of their mean size) and at most 0.14 eV. In 1 case the larger cell gave no barrier. In one more the two cells' lowest sites were unlike structures, 2.8 eV apart.", "In 11 random cases on flat metals, a wider cell changed barriers by a mean of 0.01 eV (3% of their mean size) and at most 0.07 eV, and adsorption energies by a mean of 0.04 eV (1% of their mean size) and at most 0.11 eV. In one more the two cells' lowest sites were unlike structures, 1.1 eV apart."], "meanings": "An adsorption energy is from the clean slab and the free atom, and is negative where the atom binds. A barrier for hopping is the highest saddle on the lowest route that was found from the adatom's lowest site to a copy of it, less that site's energy. A structure counts as rearranged, and not as a site, if an atom of the slab has left its place, or if the adatom lies over 2 Å below where it would touch the slab from above (by covalent radii).", "energies_eV": {"barrier for hopping, in the easiest direction": {"RPBE": 0.267, "r²SCAN+rVV10": 0.152}, "adsorption energy": {"RPBE": -3.33, "r²SCAN+rVV10": -3.798}}, "rates_per_second": {"about": "At 25, 100, 250 and 400 °C, for crossing one copy of that saddle from the site that its barrier counts from, by transition-state theory with no tunnelling or recrossing. Every method takes RPBE's prefactors, which treat the adatom alone, on a held slab, as a quantum harmonic oscillator. The prefactors haven't been checked against measurements, and an error of 0.1 eV in a barrier changes a rate 49-fold at 25 °C and 5.6-fold at 400 °C.", "hopping, in the easiest direction": {"prefactor": "2.5e12, 2.5e12, 2.5e12, 2.4e12 (from vibrations of 3.1, 3.1 and 6.6 THz at the site, and 4.1 and 6.5 THz across the saddle)", "note": "The barrier is under 3 kT from 400 °C in r²SCAN+rVV10. The motion is then no longer by separate hops, and the rate is only a scale.", "RPBE": "7.5e7, 6.1e8, 6.6e9, 2.5e10", "r²SCAN+rVV10": "6.6e9, 2.2e10, 8.4e10, 1.8e11"}}, "routes_in_RPBE": {"barrier for hopping, in the easiest direction": "Routes of this height span the whole plane. On the corrected potential one of them has 2 moves, of 2.5 and 2.5 Å, and advances by (-2.5, -4.3) Å."}, "sites_and_saddles_in_RPBE": {"lowest site": {"place": "an hcp hollow (above an atom of the second layer)", "nearest_neighbours_A": "3 Co at 2.28", "height_over_the_clean_slab's_outermost_atom_A": 1.68, "most_displaced_atom_of_the_slab": "Co, by 0.07 Å", "adatom's_Bader_charge_e": 0.06, "adatom's_Hirshfeld_moment_muB_along_the_top_layer's": 2.16, "change_in_the_work_function_eV": -0.43, "atoms_around_the_adatom_A": "Co 0.00 0.00 0.00; Co -1.31 -0.76 -1.71; Co 0.00 1.51 -1.71; Co 1.31 -0.76 -1.71; Ni -2.51 1.45 -1.65; Ni 0.00 -2.90 -1.65; Ni 2.51 1.45 -1.65; Co 0.00 0.00 -3.69"}, "saddle of the hop": {"energy_over_the_lowest_site_eV": 0.267, "place": "a bridge", "nearest_neighbours_A": "1 Co at 2.21, 1 Ni at 2.26, 1 Co at 2.64", "height_over_the_clean_slab's_outermost_atom_A": 1.74, "most_displaced_atom_of_the_slab": "Co, by 0.11 Å", "adatom's_Bader_charge_e": 0.09, "adatom's_Hirshfeld_moment_muB_along_the_top_layer's": 2.21, "change_in_the_work_function_eV": -0.48, "adatom's_rough_share_of_the_motion_along_the_path": 0.95, "atoms_around_the_adatom_A": "Co 0.00 0.00 0.00; Co -0.73 1.05 -1.81; Ni 0.62 -1.28 -1.76; Co 1.80 0.95 -1.68; Co -1.91 -1.18 -1.71; Co 0.57 3.16 -1.78; Co 3.10 -1.21 -1.78; Co -3.21 0.98 -1.78; Co -0.69 -0.48 -3.75; Co -0.69 -3.40 -1.78; Ni -1.95 3.16 -1.75; Co 0.58 1.70 -3.76; Co 1.83 -0.48 -3.74"}, "other site 1": {"energy_over_the_lowest_site_eV": 0.09, "place": "an hcp hollow (above an atom of the second layer)", "nearest_neighbours_A": "1 Co at 2.25, 1 Co at 2.26, 1 Ni at 2.35", "height_over_the_clean_slab's_outermost_atom_A": 1.72, "most_displaced_atom_of_the_slab": "Co, by 0.07 Å", "adatom's_Bader_charge_e": 0.09, "adatom's_Hirshfeld_moment_muB_along_the_top_layer's": 2.18, "change_in_the_work_function_eV": -0.46, "atoms_around_the_adatom_A": "Co 0.00 0.00 0.00; Co -1.15 -0.86 -1.74; Co 0.17 1.42 -1.74; Ni 1.43 -0.83 -1.67; Co -2.34 1.35 -1.73; Co 0.16 -3.00 -1.75; Co 2.68 1.37 -1.75; Co 0.16 -0.09 -3.72; Ni -3.63 -0.82 -1.72; Ni -1.10 3.55 -1.72"}}, "clean_surface": {"work_function_eV": {"RPBE": 4.71, "r²SCAN+rVV10": 5.04}, "top_layer's_d_band_centre_from_the_Fermi_level_eV": {"RPBE": {"Co": -1.4, "Ni": -1.58}}, "largest_Hirshfeld_moment_of_an_atom_muB": {"RPBE": 1.79, "r²SCAN+rVV10": 1.9}}, "free_atom": {"moment_muB": {"RPBE": 3.0, "r²SCAN+rVV10": 3.0}}, "run_times": ["r²SCAN+rVV10 relaxation of a bulk metal in the DFT code (2 atoms): 14 s on 8 vCPUs (AMD EPYC).", "r²SCAN+rVV10 relaxation of a clean slab (64 atoms): 323 s on 16 vCPUs (AMD EPYC).", "RPBE relaxation of a bulk metal in the DFT code (2 atoms): 13 s on 8 vCPUs (AMD EPYC).", "RPBE relaxation of a clean slab, 2 runs (64 atoms): 84 to 191 s each on 16 vCPUs (AMD EPYC).", "search for sites and paths on the learned potential PET-OMat-S v1.0.0 (65 atoms): 87 s on 8 vCPUs (Intel Xeon).", "RPBE single points that steer the search in the DFT code, 3 runs (65 atoms): 93 to 262 s each on 16 vCPUs (AMD EPYC, Intel Xeon, Intel Xeon Platinum 8488C).", "search for sites and paths on the learned potential PET-OMat-S v1.0.0, corrected to the DFT points so far, 2 runs (65 atoms): 106 to 189 s each on 8 vCPUs (AMD EPYC).", "RPBE points that settle a minimum, and its search for lower states, in the DFT code, 2 runs (65 atoms): 174 to 356 s each on 16 vCPUs (AMD EPYC, Intel Xeon).", "RPBE points that settle a saddle, and its search for lower states, in the DFT code (65 atoms): 462 s on 16 vCPUs (Intel Xeon).", "RPBE single point of a clean slab, with the search for lower states, in the DFT code (64 atoms): 215 s on 16 vCPUs (Intel Xeon).", "RPBE states of a free atom in the DFT code (1 atoms): 30 s on 8 vCPUs (AMD EPYC).", "RPBE single points for the adatom's vibrations in the DFT code, 2 runs (65 atoms): 217 to 236 s each on 16 vCPUs (AMD EPYC).", "r²SCAN+rVV10 single point of a clean slab, with the search for lower states, in the DFT code (64 atoms): 589 s on 16 vCPUs (AMD EPYC).", "r²SCAN+rVV10 states of a free atom in the DFT code (1 atoms): 152 s on 8 vCPUs (AMD EPYC).", "r²SCAN+rVV10 points that settle a minimum, and its search for lower states, in the DFT code, 2 runs (65 atoms): 365 to 618 s each on 16 vCPUs (AMD EPYC, Intel Xeon).", "r²SCAN+rVV10 points that settle a saddle, and its search for lower states, in the DFT code (65 atoms): 1,888 s on 16 vCPUs (Intel Xeon 6975P-C)."]}